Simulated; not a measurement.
{"material": "amorphous Si₇₉B₁₁Li₁₀ oxide", "nominal_atomic_percent": {"B": 3.94, "Li": 3.58, "O": 64.22, "Si": 28.26}, "how_its_cells_were_made": "The learned potential PET-MAD-S 1.6 cooled 6 melts of about 100 atoms (starting temperature 4400 to 4500 K) at 120 K/ps, with its pressure corrected to DFT's, to 45% of their starting temperature, and then to 300 K in a few ps. VASP, in r²SCAN+rVV10 without spin, then relaxed each glass's atoms and volume at 0 K. Springs kept the hot anions from pairing. So fast a quench leaves more disorder than a real glass has, and the composition may really crystallise or unmix.", "cell": "Number 2 of 6. One cell's values scatter about the glass's.", "atoms_in_the_cell": {"B": 4, "Li": 4, "O": 66, "Si": 29}, "structure": {"method": "A learned potential's quench, last relaxed in r²SCAN+rVV10 by our DFT code.", "cubic_cell_side_angstrom": 11.492, "positions_angstrom": {"B": [[7.25, 1.52, 7.34], [0.42, 4.05, 4.84], [9.37, 2.79, 6.98], [8.68, 11.43, 4.52]], "Li": [[11.32, 3.52, 8.98], [1.91, 1.36, 3.85], [11.05, 10.11, 3.4], [8.6, 0.71, 2.41]], "O": [[2.17, 0.28, 5.64], [7.96, 4.4, 2.78], [8.22, 0.95, 10.44], [11.29, 0.5, 6.68], [4.25, 4.29, 9.91], [0.91, 10.48, 1.19], [0.03, 5.96, 2.46], [9.18, 2.5, 5.58], [9.53, 11.06, 3.59], [10.44, 3.34, 7.43], [7.79, 8.29, 0.26], [2.74, 11.0, 3.42], [6.94, 0.45, 8.15], [7.49, 0.58, 4.04], [3.51, 10.93, 1.02], [3.92, 3.71, 5.53], [6.77, 6.78, 7.08], [9.08, 8.04, 9.37], [1.9, 0.52, 8.28], [0.78, 9.69, 4.63], [1.33, 2.82, 9.71], [1.48, 4.69, 5.36], [1.36, 3.99, 1.44], [4.89, 9.59, 3.08], [10.43, 9.42, 6.56], [8.28, 2.32, 7.73], [5.36, 4.5, 3.38], [7.57, 10.1, 9.91], [2.41, 6.19, 9.92], [8.47, 3.49, 10.31], [3.75, 2.97, 0.6], [2.58, 8.69, 2.08], [8.23, 5.77, 0.0], [6.95, 5.3, 9.2], [1.83, 1.44, 1.68], [7.06, 6.11, 4.58], [6.03, 2.54, 10.85], [9.48, 11.13, 8.39], [9.15, 7.06, 2.19], [1.23, 8.07, 11.42], [6.63, 6.46, 1.97], [6.45, 7.82, 9.51], [5.47, 11.01, 5.25], [3.41, 9.4, 5.32], [10.52, 7.5, 4.48], [5.23, 1.92, 4.02], [5.77, 8.33, 5.2], [3.1, 3.08, 3.15], [8.32, 8.24, 5.56], [10.64, 4.52, 4.57], [1.8, 2.52, 6.72], [0.36, 2.64, 4.52], [1.76, 0.4, 10.74], [0.2, 5.68, 11.31], [8.06, 2.36, 1.09], [4.59, 6.37, 8.46], [6.48, 1.78, 6.25], [10.16, 4.1, 1.18], [8.8, 11.33, 5.89], [11.32, 8.49, 2.19], [9.62, 5.51, 9.23], [9.62, 2.42, 3.05], [3.77, 1.7, 9.75], [2.75, 4.75, 7.69], [10.07, 6.95, 7.07], [0.11, 7.23, 9.2]], "Si": [[1.35, 0.97, 6.85], [10.09, 6.96, 8.68], [2.14, 1.48, 9.58], [0.07, 4.92, 1.22], [4.45, 2.86, 10.62], [3.45, 5.36, 9.01], [6.98, 7.36, 5.6], [8.93, 3.42, 1.97], [7.74, 8.55, 10.14], [7.62, 2.32, 10.99], [8.3, 5.05, 10.04], [7.94, 6.92, 1.11], [10.21, 2.93, 4.47], [2.02, 0.09, 0.75], [2.53, 2.91, 1.63], [6.16, 0.94, 4.92], [4.45, 3.33, 4.04], [4.91, 9.59, 4.74], [10.04, 10.96, 6.87], [6.72, 5.37, 3.19], [2.16, 10.34, 4.85], [9.9, 8.05, 5.89], [10.6, 7.21, 2.9], [8.09, 11.43, 9.18], [2.52, 3.9, 6.35], [1.02, 6.79, 10.46], [3.51, 10.01, 2.37], [1.15, 8.87, 1.33], [6.17, 6.57, 8.55]]}}, "density": {"method": "The volume that VASP's r²SCAN+rVV10 gave after the learned potential's quench.", "known_error": "It was 4% from the measured density (root mean square) in 45 oxide glasses and dense films.", "g_per_cm3": 2.12}, "thermal_conductivity": {"method": "Calculated by the harmonic theory of Allen and Feldman, in r²SCAN+rVV10 without spin, by our plane-wave PAW DFT code. That relaxed the cell's atoms again at its volume, to 0.003 eV/Å, and found its force constants by perturbation theory, at 500 eV and Γ. They were interpolated to 4×4×4 wavevectors, with the long-ranged forces of the Born charges. A mode's diffusivity sums its couplings to the others by the heat flux, and we gave that sum's delta function a Gaussian's standard deviation of 1.4 meV, which is four spacings of the lower half of the modes. The modes have Bose–Einstein statistics, and the structure is frozen at every temperature. Anharmonicity, the long free paths of sound waves, any electrons' heat and a film's interfaces are left out.", "known_error": "It usually reads low, and it failed its check on films. For about 55 bulk oxide glasses at room temperature, it gave a median 0.8 of the measured value, and 0.65 to 1.1 for eight in ten. About a quarter of those were measured as diffusivities, which we multiplied by our own heat capacities. For 19 oxide and nitride films the median was 0.8 too, but that range was 0.5 to 1.6, and it predicted the changes between one laboratory's films no better than assuming none. In–Zn and In–Ga–Zn oxides read 0.45 to 0.75, and no oxide of Hf or Zr could be checked. Other temperatures are nearly unchecked, and the cold values can be much lower still, as Si₃N₄'s was at 100 K.", "at_300_k_w_per_m_k": 0.972, "along_x_y_and_z_at_300_k_w_per_m_k": [0.962, 0.859, 1.1], "by_temperature_w_per_m_k": {"100 K": 0.484, "150 K": 0.676, "200 K": 0.808, "250 K": 0.902, "300 K": 0.972, "400 K": 1.07, "500 K": 1.12, "600 K": 1.16}}, "dielectric_response": {"method": "Perturbation theory in r²SCAN+rVV10 by our DFT code, on a shifted 2×2×2 mesh, with the ions' part from the harmonic modes at Γ. One soft mode can dominate that part in a cell.", "known_error": "These weren't themselves checked against measurements. In 356 oxide cells both constants were a median 2% above those of a method in VASP, whose static constant erred by about 25% against measured oxides. That one was 1.6 to 1.8 times too high for five of nine films with much La or Zr, and only 0.4 to 0.6 of the four highest measured constants, those of Nb₂O₅, SrTa₂O₆, LaLuO₃ and a bismuth borate.", "electronic_dielectric_constant": 2.12, "static_dielectric_constant": 4.07, "mean_born_charges_e": {"B": 1.94, "Li": 1.04, "O": -1.59, "Si": 3.22}}, "run_times": ["r²SCAN+rVV10 relaxation, perturbation theory with a field and Allen–Feldman sums in our DFT code (103 atoms): 478 s on 16 vCPUs (AMD EPYC)."]}